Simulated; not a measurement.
{"material": "amorphous SiO₂/largely crystalline HfO₂ with an oxide layer of 75% Y and 25% Mo", "family": "dipole layers between amorphous silica and largely crystalline hafnia", "design": {"dopant": "Y", "codopant": "Mo", "share": 25}, "added_cations_1e14_per_cm2": {"Mo": 1.81, "Y": 5.44}, "method": "Learned potentials made this structure. NEP89 quenched the two films, and PET-MAD relaxed them, and then, with every mass set to 25 u, melted the middle of the stack at 5000 K, held it at 3200 K for 4.5 ps, cooled it to 1400 K in 9 ps and then to 100 K, and relaxed it. r²SCAN at 500 eV (PAW, Γ point, dipole correction) then relaxed it for up to 12 steps, towards 0.12 eV/Å. Atoms tagged 0 stayed where the potentials put them, and those tagged 2 moved as one body. The undoped stacks' and crystalline oxides' values were calculated beforehand in the DFT code, with the same PAW files. A threshold shift is the vacuum step of a blank, which is the same stack with a layer of HfO₂, less this stack's.", "check_against_measurements": "This method missed its check: for six elements, differences between mean shifts were 0.32 V off, where 0.25 was allowed and predicting no change gives 0.44. That supports a large change's direction, and not its size. The other quantities are unchecked. No measured shift was compared for Mo. Measured with Y alone, in other stacks: −0.14 V for 0.1 nm of its oxide, and −0.22 V for 0.7 nm (Zheng et al., IEEE Transactions on Electron Devices, 2022).", "limits": "There is no silicon channel, gate metal or fixed charge, and the layer was put at the interface by hand. The potentials have no explicit long-range electrostatics. PET-MAD's energies favour large dipoles more than r²SCAN's do, so it probably exaggerates differences between layers. The slab's free faces can set its gap. The melt's height is fixed by an assumed volume for each oxide, which the added thickness mostly repeats.", "note": "This is one small glass. Its step scatters from glass to glass by 0.6 to 1.2 V, depending on the layer, so only the mean of many is a prediction. A state's shares are as the DFT code divides it among the atoms, and another division would give other shares.", "zero_of_the_shifts": "The blank only adds HfO₂ to HfO₂, which should shift nothing, yet its vacuum step lies 0.26 ± 0.05 V from that of the stack with no layer, for an unknown cause. So the zero of these shifts is unsure by about that much, and those from the blank were mostly more negative than the measured ones.", "threshold_shift_of_all_cells_V": {"mean": -0.419, "standard_error": 0.08, "cells": 128, "mean_from_the_stack_with_no_layer": -0.154}, "r2SCAN": {"vacuum_step_hafnia_less_silica_eV": 0.432, "slab_gap_eV": 2.598, "highest_filled_state_shares": {"Si": 0.0, "O": 0.91, "Hf": 0.01, "Y": 0.09, "Mo": 0.0}, "lowest_empty_state_shares": {"Si": 0.0, "O": 0.38, "Hf": 0.02, "Y": 0.02, "Mo": 0.58}, "threshold_shift_V": -1.976, "largest_force_left_eV_per_angstrom": 0.114, "dopants": {"Mo": {"effective_coordination_number": 3.98, "oxygen_bond_angstrom": 1.779, "share_of_its_oxygens_on_Si": 0.0, "share_of_its_oxygens_on_Hf": 0.38}, "Y": {"effective_coordination_number": 5.33, "oxygen_bond_angstrom": 2.266, "share_of_its_oxygens_on_Si": 0.31, "share_of_its_oxygens_on_Hf": 0.46}}, "Si_O_Si_bridges": 44, "oxygens_on_one_Si": 7, "O_O_bonds": 0}, "structure_from_the_learned_potentials": {"cell_angstrom": [10.5, 10.5, 30.0], "elements": "Si O Si Si Si O O O O Si O O Si O O O O O Si O O Si O O Si Si O Si O Si O O O O Si O O Si O Si O O O Si Si O Si Si Si O Si O O O Si O O O O O O O O Si O O O O O Si O O Hf O Hf O O O O O O Hf O O O Hf Hf O Hf O O Hf Hf Hf O O Hf O Hf O O Hf Hf Hf O Hf O O O Hf O O Hf Hf Hf O O O O O O Hf O O Hf O O O O O O O O O O Hf O O Hf Hf O O O O O Y Y O O O O O Y Y O O O Y Mo O O O Y O O O Mo", "tags": "00001001110001000001110011011001110110111000011011000011100110111100100022121212221221212222211121112112212222112212212112211122222111111211111111111111111111111111111", "positions_angstrom": [[8.664, 9.329, 6.431], [10.185, 8.838, 6.37], [7.684, 6.596, 6.284], [7.259, 2.282, 8.71], [8.452, 8.808, 11.69], [2.057, 10.131, 6.352], [5.978, 1.662, 7.916], [2.589, 5.912, 11.783], [4.656, 7.525, 12.096], [2.774, 2.382, 9.28], [9.453, 3.037, 5.437], [3.985, 9.291, 7.827], [4.941, 5.082, 6.457], [10.361, 8.406, 10.8], [10.035, 4.465, 7.686], [1.264, 8.725, 8.416], [8.048, 9.364, 7.951], [1.68, 3.224, 8.483], [7.469, 8.053, 8.751], [4.557, 10.039, 12.977], [3.536, 7.385, 9.75], [4.054, 9.746, 14.53], [6.226, 5.941, 5.941], [8.746, 0.332, 5.821], [5.218, 4.358, 9.392], [3.912, 6.498, 11.091], [8.416, 2.32, 7.595], [9.246, 0.991, 10.585], [4.163, 3.144, 9.515], [5.539, 1.998, 6.37], [4.389, 0.881, 6.1], [0.203, 6.192, 13.002], [10.303, 0.264, 9.493], [7.845, 1.393, 9.904], [3.386, 0.126, 7.142], [2.025, 2.218, 10.716], [0.532, 4.546, 10.199], [2.026, 5.938, 6.305], [8.85, 10.384, 11.669], [5.243, 9.044, 11.922], [6.716, 3.705, 9.317], [6.88, 1.986, 5.448], [7.811, 8.13, 5.683], [4.512, 8.522, 9.128], [0.859, 4.606, 8.6], [8.402, 10.497, 18.712], [0.8, 3.218, 11.166], [1.22, 8.806, 6.794], [1.6, 5.364, 12.97], [4.97, 5.338, 10.657], [9.922, 4.499, 6.057], [8.8, 5.603, 5.662], [1.813, 5.718, 7.906], [5.887, 7.891, 8.61], [9.907, 7.142, 14.053], [1.179, 3.811, 12.616], [6.828, 8.87, 12.341], [4.932, 5.23, 8.061], [3.539, 5.602, 5.839], [2.458, 9.467, 14.61], [4.442, 0.424, 15.54], [0.9, 5.006, 5.541], [4.938, 9.505, 10.386], [0.312, 9.247, 9.595], [7.959, 8.114, 10.275], [8.662, 6.663, 14.991], [4.967, 3.49, 6.146], [1.839, 7.519, 6.052], [9.04, 8.161, 13.068], [8.409, 1.913, 6.024], [7.998, 6.759, 7.899], [3.024, 1.074, 8.385], [6.239, 5.245, 23.037], [7.351, 3.495, 22.746], [4.564, 0.031, 20.438], [10.072, 10.492, 22.549], [3.415, 1.782, 20.672], [7.681, 1.746, 24.56], [5.815, 3.282, 18.836], [4.872, 1.742, 24.512], [10.071, 3.488, 22.545], [3.575, 10.492, 24.136], [4.431, 6.053, 16.676], [2.103, 10.491, 22.744], [7.352, 10.497, 22.747], [2.017, 8.744, 19.204], [0.987, 1.742, 23.026], [5.979, 5.163, 20.85], [0.989, 8.742, 23.028], [2.43, 8.743, 24.558], [2.43, 1.745, 24.552], [8.827, 3.492, 24.134], [0.989, 5.241, 23.027], [9.814, 3.498, 20.418], [5.992, 1.732, 20.903], [8.719, 1.68, 20.658], [6.24, 8.746, 23.035], [5.965, 6.996, 19.001], [9.795, 6.977, 20.434], [10.156, 4.322, 16.012], [4.823, 10.495, 22.552], [4.56, 7.005, 20.445], [2.003, 5.276, 19.176], [8.826, 10.494, 24.135], [7.683, 5.243, 24.563], [1.935, 1.802, 19.176], [10.124, 1.743, 24.505], [4.873, 5.244, 24.511], [2.101, 6.992, 22.745], [6.236, 1.745, 23.036], [5.864, 0.068, 18.867], [4.825, 3.405, 15.866], [3.575, 6.991, 24.137], [3.573, 3.492, 24.136], [9.843, 10.47, 20.357], [10.07, 6.991, 22.545], [4.873, 8.742, 24.508], [3.472, 8.817, 20.665], [2.43, 5.242, 24.557], [0.706, 1.718, 20.851], [9.636, 0.293, 16.175], [8.829, 6.992, 24.136], [7.683, 8.748, 24.562], [8.682, 5.256, 20.663], [4.544, 3.485, 20.424], [3.469, 5.21, 20.661], [4.822, 6.993, 22.552], [10.125, 5.24, 24.502], [4.822, 3.492, 22.553], [2.102, 3.494, 22.74], [10.125, 8.738, 24.504], [8.669, 8.725, 20.524], [0.693, 8.775, 20.864], [5.992, 8.798, 20.852], [3.245, 0.146, 18.796], [7.183, 8.69, 19.134], [0.719, 5.257, 20.865], [7.351, 6.996, 22.752], [7.255, 1.75, 19.249], [7.208, 5.207, 19.195], [3.188, 3.479, 18.77], [8.466, 6.869, 18.719], [0.664, 3.523, 18.914], [1.746, 5.609, 17.126], [9.968, 2.288, 11.198], [1.602, 3.822, 16.012], [9.919, 6.18, 16.88], [7.024, 1.493, 16.991], [2.333, 5.362, 14.395], [8.36, 3.483, 18.939], [2.135, 1.784, 16.951], [7.062, 5.115, 17.057], [1.317, 10.367, 16.285], [6.893, 7.945, 14.6], [4.744, 8.323, 14.976], [2.061, 8.669, 17.208], [3.132, 7.014, 19.015], [2.714, 7.257, 15.711], [7.915, 0.032, 16.426], [0.578, 7.01, 18.917], [6.048, 5.777, 14.469], [7.396, 10.231, 14.792], [4.556, 1.618, 17.218], [7.37, 8.824, 16.926], [0.439, 7.617, 15.209], [0.686, 0.022, 18.816], [5.626, 5.002, 15.993]]}, "structure_after_r2SCAN": {"cell_angstrom": [10.5, 10.5, 30.0], "elements": "Si O Si Si Si O O O O Si O O Si O O O O O Si O O Si O O Si Si O Si O Si O O O O Si O O Si O Si O O O Si Si O Si Si Si O Si O O O Si O O O O O O O O Si O O O O O Si O O Hf O Hf O O O O O O Hf O O O Hf Hf O Hf O O Hf Hf Hf O O Hf O Hf O O Hf Hf Hf O Hf O O O Hf O O Hf Hf Hf O O O O O O Hf O O Hf O O O O O O O O O O Hf O O Hf Hf O O O O O Y Y O O O O O Y Y O O O Y Mo O O O Y O O O Mo", "tags": "00001001110001000001110011011001110110111000011011000011100110111100100022121212221221212222211121112112212222112212212112211122222111111211111111111111111111111111111", "positions_angstrom": [[8.664, 9.329, 6.431], [10.185, 8.838, 6.37], [7.684, 6.596, 6.284], [7.259, 2.282, 8.71], [8.407, 8.797, 11.705], [2.057, 10.131, 6.352], [5.978, 1.662, 7.916], [2.579, 5.843, 11.661], [4.57, 7.558, 12.074], [2.774, 2.384, 9.284], [9.453, 3.037, 5.437], [3.985, 9.291, 7.827], [4.941, 5.082, 6.457], [10.464, 8.383, 10.834], [10.035, 4.465, 7.686], [1.264, 8.725, 8.416], [8.048, 9.364, 7.951], [1.68, 3.224, 8.483], [7.469, 8.053, 8.751], [4.604, 10.122, 12.895], [3.535, 7.374, 9.707], [4.162, 9.831, 14.464], [6.226, 5.941, 5.941], [8.746, 0.332, 5.821], [5.225, 4.364, 9.397], [3.903, 6.498, 11.056], [8.416, 2.32, 7.595], [9.239, 0.969, 10.588], [4.161, 3.155, 9.513], [5.539, 1.998, 6.37], [4.389, 0.881, 6.1], [0.248, 6.197, 12.927], [10.298, 0.238, 9.503], [7.847, 1.384, 9.894], [3.386, 0.126, 7.142], [2.02, 2.21, 10.71], [0.506, 4.521, 10.187], [2.026, 5.938, 6.305], [8.834, 10.361, 11.663], [5.233, 9.043, 11.907], [6.721, 3.707, 9.304], [6.88, 1.986, 5.448], [7.811, 8.13, 5.683], [4.512, 8.522, 9.128], [0.859, 4.606, 8.6], [8.584, 10.576, 18.532], [0.789, 3.204, 11.168], [1.22, 8.806, 6.794], [1.633, 5.356, 12.912], [5.007, 5.367, 10.643], [9.922, 4.499, 6.057], [8.8, 5.603, 5.662], [1.813, 5.718, 7.906], [5.887, 7.891, 8.61], [9.984, 7.144, 14.0], [1.184, 3.8, 12.606], [6.812, 8.821, 12.311], [4.932, 5.23, 8.061], [3.539, 5.602, 5.839], [2.57, 9.557, 14.542], [4.597, 0.507, 15.44], [0.9, 5.006, 5.541], [4.941, 9.508, 10.364], [0.356, 9.238, 9.631], [8.011, 8.113, 10.256], [8.785, 6.654, 14.976], [4.967, 3.49, 6.146], [1.839, 7.519, 6.052], [9.041, 8.14, 13.044], [8.409, 1.913, 6.024], [7.998, 6.759, 7.899], [3.024, 1.074, 8.385], [6.434, 5.321, 22.896], [7.545, 3.571, 22.606], [4.76, 0.099, 20.307], [10.266, 10.568, 22.408], [3.605, 1.859, 20.537], [7.876, 1.822, 24.42], [5.984, 3.329, 18.685], [5.067, 1.818, 24.372], [10.266, 3.564, 22.404], [3.769, 10.568, 23.995], [4.587, 6.154, 16.558], [2.297, 10.567, 22.603], [7.547, 10.573, 22.606], [2.208, 8.815, 19.093], [1.182, 1.818, 22.885], [6.166, 5.234, 20.697], [1.184, 8.818, 22.888], [2.625, 8.819, 24.417], [2.624, 1.821, 24.411], [9.021, 3.568, 23.993], [1.183, 5.317, 22.886], [9.996, 3.574, 20.284], [6.188, 1.806, 20.756], [8.905, 1.749, 20.501], [6.434, 8.822, 22.894], [6.147, 7.073, 18.851], [9.975, 7.049, 20.304], [10.401, 4.35, 15.852], [5.018, 10.571, 22.412], [4.755, 7.082, 20.311], [2.193, 5.358, 19.067], [9.021, 10.57, 23.995], [7.878, 5.319, 24.422], [2.122, 1.882, 19.063], [10.319, 1.819, 24.364], [5.068, 5.32, 24.37], [2.296, 7.068, 22.604], [6.431, 1.821, 22.895], [6.046, 0.142, 18.717], [4.872, 3.484, 15.764], [3.77, 7.067, 23.996], [3.767, 3.568, 23.995], [10.028, 10.546, 20.219], [10.264, 7.067, 22.404], [5.067, 8.818, 24.367], [3.665, 8.888, 20.546], [2.624, 5.318, 24.416], [0.889, 1.794, 20.712], [9.792, 0.421, 16.013], [9.023, 7.068, 23.996], [7.877, 8.824, 24.421], [8.862, 5.33, 20.53], [4.734, 3.562, 20.291], [3.657, 5.286, 20.536], [5.016, 7.068, 22.411], [10.319, 5.316, 24.361], [5.016, 3.568, 22.412], [2.296, 3.57, 22.599], [10.319, 8.813, 24.364], [8.857, 8.808, 20.363], [0.878, 8.858, 20.722], [6.185, 8.875, 20.701], [3.417, 0.208, 18.686], [7.37, 8.756, 18.986], [0.903, 5.33, 20.733], [7.546, 7.072, 22.611], [7.441, 1.828, 19.102], [7.393, 5.286, 19.059], [3.37, 3.56, 18.638], [8.649, 6.926, 18.58], [0.846, 3.61, 18.778], [1.925, 5.688, 17.01], [9.966, 2.261, 11.2], [1.848, 3.868, 15.93], [10.115, 6.161, 16.79], [7.197, 1.598, 16.835], [2.457, 5.413, 14.276], [8.546, 3.565, 18.797], [2.327, 1.848, 16.852], [7.182, 5.158, 16.92], [1.447, 10.459, 16.229], [7.028, 7.991, 14.676], [4.86, 8.404, 14.873], [2.205, 8.73, 17.1], [3.32, 7.092, 18.894], [2.827, 7.326, 15.609], [8.088, 0.126, 16.317], [0.767, 7.069, 18.801], [6.17, 5.826, 14.356], [7.515, 10.27, 14.704], [4.723, 1.69, 17.131], [7.549, 8.885, 16.808], [0.559, 7.644, 15.097], [0.862, 0.105, 18.668], [5.736, 5.054, 15.874]]}, "run_times": ["melt and quench of 2 cells with the learned potential PET-MAD, 64 runs (167 atoms): 3,238 to 5,527 s each on 4 vCPUs (AMD EPYC, Intel Xeon).", "r²SCAN relaxation, 128 runs (167 atoms): 131 to 953 s each on 16 vCPUs (AMD EPYC, Intel Xeon).", "HSE06 single point, 4 runs (167 atoms): 482 to 805 s each on 16 vCPUs (AMD EPYC, Intel Xeon)."]}